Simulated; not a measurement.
{"formula": "C19H17NS2", "space_group": "P-1", "property": "electric field gradients and quadrupole couplings", "method": {"name": "r²SCAN+rVV10", "program": "dft", "known_error": "In our tests on 74 crystals, 83 quadrupole couplings of various elements lay typically 10% from the measured ones, and within 25% four times in five, though small ones can be far off."}, "notes": ["The gradients are for atoms at rest. Vzz is the tensor's principal value of largest size. A coupling is the size of eQVzz/h, for the isotope's tabulated quadrupole moment Q (Stone, IAEA, INDC(NDS)-0833, 2021). A site's number counts its element's sites in the structure's order.", "Our tests had no ²H, and no ¹⁴N in a molecule. Where water or a CH₃, NH₃ or NH₄ group turns, a measured coupling is an average, and can be far smaller.", "The remaining notes are on the crystal's structure and ground state.", "In a crystal of molecules, the gap in r²SCAN+rVV10 was typically 35 to 45% narrower than by G₀W₀ in our tests."], "values": {"sites": {"C1": {"Vzz_1e21_V_per_m2": 3.17, "asymmetry": 0.08}, "C2": {"Vzz_1e21_V_per_m2": 2.68, "asymmetry": 0.19}, "C3": {"Vzz_1e21_V_per_m2": 2.58, "asymmetry": 0.42}, "C4": {"Vzz_1e21_V_per_m2": 2.72, "asymmetry": 0.46}, "C5": {"Vzz_1e21_V_per_m2": 2.93, "asymmetry": 0.07}, "C6": {"Vzz_1e21_V_per_m2": -2.58, "asymmetry": 0.38}, "C7": {"Vzz_1e21_V_per_m2": 2.73, "asymmetry": 0.1}, "C8": {"Vzz_1e21_V_per_m2": 2.65, "asymmetry": 0.33}, "C9": {"Vzz_1e21_V_per_m2": 2.63, "asymmetry": 0.53}, "C10": {"Vzz_1e21_V_per_m2": 2.93, "asymmetry": 0.18}, "C11": {"Vzz_1e21_V_per_m2": 2.44, "asymmetry": 0.18}, "C12": {"Vzz_1e21_V_per_m2": -2.58, "asymmetry": 0.44}, "C13": {"Vzz_1e21_V_per_m2": 3.68, "asymmetry": 0.08}, "C14": {"Vzz_1e21_V_per_m2": 2.45, "asymmetry": 0.29}, "C15": {"Vzz_1e21_V_per_m2": 2.66, "asymmetry": 0.15}, "C16": {"Vzz_1e21_V_per_m2": 2.92, "asymmetry": 0.2}, "C17": {"Vzz_1e21_V_per_m2": 2.25, "asymmetry": 0.26}, "C18": {"Vzz_1e21_V_per_m2": 2.99, "asymmetry": 0.12}, "C19": {"Vzz_1e21_V_per_m2": 2.72, "asymmetry": 0.08}, "H1": {"Vzz_1e21_V_per_m2": 2.62, "asymmetry": 0.04, "isotope": "2H", "quadrupole_coupling_size_MHz": 0.181, "highest_NQR_line_MHz": 0.137}, "H2": {"Vzz_1e21_V_per_m2": 2.7, "asymmetry": 0.04, "isotope": "2H", "quadrupole_coupling_size_MHz": 0.186, "highest_NQR_line_MHz": 0.142}, "H3": {"Vzz_1e21_V_per_m2": 2.89, "asymmetry": 0.07, "isotope": "2H", "quadrupole_coupling_size_MHz": 0.199, "highest_NQR_line_MHz": 0.153}, "H4": {"Vzz_1e21_V_per_m2": 2.86, "asymmetry": 0.06, "isotope": "2H", "quadrupole_coupling_size_MHz": 0.198, "highest_NQR_line_MHz": 0.151}, "H5": {"Vzz_1e21_V_per_m2": 2.86, "asymmetry": 0.06, "isotope": "2H", "quadrupole_coupling_size_MHz": 0.198, "highest_NQR_line_MHz": 0.151}, "H6": {"Vzz_1e21_V_per_m2": 2.86, "asymmetry": 0.1, "isotope": "2H", "quadrupole_coupling_size_MHz": 0.198, "highest_NQR_line_MHz": 0.153}, "H7": {"Vzz_1e21_V_per_m2": 2.85, "asymmetry": 0.07, "isotope": "2H", "quadrupole_coupling_size_MHz": 0.197, "highest_NQR_line_MHz": 0.151}, "H8": {"Vzz_1e21_V_per_m2": 2.69, "asymmetry": 0.02, "isotope": "2H", "quadrupole_coupling_size_MHz": 0.186, "highest_NQR_line_MHz": 0.14}, "H9": {"Vzz_1e21_V_per_m2": 2.86, "asymmetry": 0.05, "isotope": "2H", "quadrupole_coupling_size_MHz": 0.197, "highest_NQR_line_MHz": 0.151}, "H10": {"Vzz_1e21_V_per_m2": 2.86, "asymmetry": 0.07, "isotope": "2H", "quadrupole_coupling_size_MHz": 0.197, "highest_NQR_line_MHz": 0.151}, "H11": {"Vzz_1e21_V_per_m2": 2.83, "asymmetry": 0.05, "isotope": "2H", "quadrupole_coupling_size_MHz": 0.195, "highest_NQR_line_MHz": 0.149}, "H12": {"Vzz_1e21_V_per_m2": 2.92, "asymmetry": 0.07, "isotope": "2H", "quadrupole_coupling_size_MHz": 0.201, "highest_NQR_line_MHz": 0.155}, "H13": {"Vzz_1e21_V_per_m2": 2.88, "asymmetry": 0.07, "isotope": "2H", "quadrupole_coupling_size_MHz": 0.199, "highest_NQR_line_MHz": 0.153}, "H14": {"Vzz_1e21_V_per_m2": 2.86, "asymmetry": 0.05, "isotope": "2H", "quadrupole_coupling_size_MHz": 0.198, "highest_NQR_line_MHz": 0.151}, "H15": {"Vzz_1e21_V_per_m2": 2.92, "asymmetry": 0.07, "isotope": "2H", "quadrupole_coupling_size_MHz": 0.201, "highest_NQR_line_MHz": 0.155}, "H16": {"Vzz_1e21_V_per_m2": 2.77, "asymmetry": 0.02, "isotope": "2H", "quadrupole_coupling_size_MHz": 0.192, "highest_NQR_line_MHz": 0.145}, "H17": {"Vzz_1e21_V_per_m2": 2.9, "asymmetry": 0.08, "isotope": "2H", "quadrupole_coupling_size_MHz": 0.201, "highest_NQR_line_MHz": 0.154}, "N": {"Vzz_1e21_V_per_m2": -9.34, "asymmetry": 0.23, "Vzz_axis": "at 59° to its shortest bond (to C)", "isotope": "14N", "quadrupole_coupling_size_MHz": 4.61, "highest_NQR_line_MHz": 3.73}, "S1": {"Vzz_1e21_V_per_m2": -25.7, "asymmetry": 0.65, "isotope": "33S", "quadrupole_coupling_size_MHz": 43.2, "highest_NQR_line_MHz": 23.1}, "S2": {"Vzz_1e21_V_per_m2": -23.2, "asymmetry": 0.78, "isotope": "33S", "quadrupole_coupling_size_MHz": 38.9, "highest_NQR_line_MHz": 21.4}}}, "structure": {"cell": {"a": 8.71, "b": 10.179, "c": 10.097, "alpha": 100.75, "beta": 113.92, "gamma": 98.44}, "sites": [["C", "2i", -0.0104, 0.3788, 0.0937], ["C", "2i", -0.012, 0.4694, 0.2143], ["C", "2i", 0.0394, 0.1076, 0.3327], ["C", "2i", 0.1606, 0.0154, 0.3386], ["C", "2i", 0.1444, 0.3515, 0.1012], ["C", "2i", 0.1417, 0.5323, 0.3453], ["C", "2i", 0.2383, 1.0051, 0.2415], ["C", "2i", 0.2353, 0.1638, 0.7606], ["C", "2i", 0.2966, 0.8621, 0.4532], ["C", "2i", 0.2984, 0.4165, 0.2306], ["C", "2i", 0.2972, 0.5059, 0.3521], ["C", "2i", 0.273, 0.0907, 0.8694], ["C", "2i", 0.3495, 0.9188, 0.2537], ["C", "2i", 0.318, 0.7834, 0.5679], ["C", "2i", 0.38, 0.846, 0.3617], ["C", "2i", 0.3486, 0.2884, 0.7883], ["C", "2i", 0.423, 0.1459, 0.0063], ["C", "2i", 0.4649, 0.7302, 0.9678], ["C", "2i", 0.5003, 0.6586, 0.0773], ["H", "2i", 0.0049, 0.8964, 0.581], ["H", "2i", 0.1026, 0.2148, 0.3503], ["H", "2i", 0.1316, 0.5063, 0.7925], ["H", "2i", 0.1304, 0.6691, 0.0078], ["H", "2i", 0.1456, 0.2819, 0.0063], ["H", "2i", 0.1193, 0.1245, 0.6551], ["H", "2i", 0.2086, 0.0624, 0.1576], ["H", "2i", 0.3165, 0.8466, 0.6673], ["H", "2i", 0.3172, 0.3439, 0.7024], ["H", "2i", 0.3482, 0.6911, 0.862], ["H", "2i", 0.4125, 0.9069, 0.1805], ["H", "2i", 0.4173, 0.5562, 0.4523], ["H", "2i", 0.4116, 0.5627, 0.058], ["H", "2i", 0.4203, 0.3976, 0.2365], ["H", "2i", 0.4677, 0.779, 0.3748], ["H", "2i", 0.4382, 0.7496, 0.6025], ["H", "2i", 0.4531, 0.0901, 0.0915], ["N", "2i", 0.1886, 0.945, 0.4415], ["S", "2i", 0.1314, 0.6369, 0.5009], ["S", "2i", 0.1472, 0.9293, 0.8486]], "relaxed_in": "r²SCAN+rVV10", "starting_structure": "a measured one from the Crystallography Open Database"}, "ground_state": {"method": "r²SCAN+rVV10", "program": "dft", "energy_above_hull_meV_per_atom": 171, "magnetic_order": "none"}, "notes_on_the_results": {"notes": ["By Löwdin's projections, N's p orbital along the axis of Vzz holds 1.61 electrons, and the two across it 1.15 each on average. These counts move charge from anions to cations, so they compare only between sites with like neighbours, and to about 0.03 electron. In our tests such counts followed large changes of a gradient, but not always those of about 10%.", "The remaining notes are on the crystal's structure and ground state.", "Its volume ends 5% smaller than in the measured structure from which it began. The calculation leaves out thermal and zero-point expansion."]}, "run_times": {"this_property": ["r²SCAN+rVV10 single point with electric field gradients (78 atoms, 60 k-points): 46 s on 16 vCPUs (Intel Xeon).", "r²SCAN+rVV10 single point (78 atoms, 60 k-points): 43 s on 16 vCPUs (AMD EPYC).", "Together these used 24 vCPU-minutes."]}}